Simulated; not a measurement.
{"formula": "GePN3", "space_group": "P2_1", "property": "electronic permittivity and Born charges", "method": {"name": "HSE06 perturbation theory, with the ions held, on the structure from r²SCAN", "program": "dft", "known_error": "In our tests of HSE06 on 19 crystals without moments, the electronic permittivity was typically 2% from the measured one, and at worst 35% too low."}, "notes": ["The indices and the reflectance, at normal incidence, hold well below the gap and above the vibrations, and the polarisability is by Clausius and Mossotti's relation. A single permittivity is a mean over directions, and the single index and the reflectance follow from the mean electronic permittivity. The principal indices are listed lowest first, and the birefringence is their spread.", "Tensors have x along a and y in the plane of a and b, and a Born tensor is that of the atom at its site's listed position, with a row for each direction of the field. An element's sites are numbered in the structure's order.", "The structure's stability wasn't tested in HSE06.", "The remaining notes are on the crystal's structure and ground state.", "The gap in r²SCAN is typically 20 to 30% too narrow, by our tests."], "structure": {"cell": {"a": 5.356, "b": 4.762, "c": 5.384, "beta": 119.51}, "sites": [["Ge", "2a", 0.1813, 0, 0.1927], ["P", "2a", 0.4927, 0.511, 0.1578], ["N", "2a", 0.1746, 0.633, 0.0823], ["N", "2a", 0.2664, 0.0923, 0.5392], ["N", "2a", 0.4295, 0.1683, 0.0763]], "relaxed_in": "r²SCAN", "starting_structure": "a calculated one, made by putting other elements into a structure from the Materials Project or the Crystallography Open Database and relaxing it with the learned potential PET-OMat"}, "values": {"electronic_permittivity": 4.18, "refractive_index": 2.04, "principal_refractive_indices": [1.989, 2.023, 2.119], "birefringence": 0.13, "reflectance_below_the_gap": 0.118, "electronic_polarisability_Å3_per_formula_unit": 7.34, "electronic_permittivity_tensor": [[3.95, 0, -0.02], [0, 4.09, 0], [-0.02, 0, 4.49]], "born_charges_e": [{"site": "Ge", "mean": 3.58, "tensor": [[3.32, -0.05, 0.39], [-0.03, 3.44, -0.24], [-0.14, 0.09, 3.99]]}, {"site": "P", "mean": 3.86, "tensor": [[3.51, 0.06, -0.57], [0.03, 3.75, -0.32], [0.43, 0.39, 4.33]]}, {"site": "N1", "mean": -2.51, "tensor": [[-2.91, 0.29, -0.68], [0.39, -2.55, -0.21], [-0.64, -0.37, -2.07]]}, {"site": "N2", "mean": -2.31, "tensor": [[-1.46, -0.04, -0.05], [-0.08, -1.48, -0.04], [-0.36, 0.23, -4.01]]}, {"site": "N3", "mean": -2.62, "tensor": [[-2.46, 0.14, 0.9], [-0.05, -3.16, -0.53], [0.72, -0.76, -2.24]]}]}, "ground_state": {"method": "r²SCAN", "program": "dft", "energy_above_hull_meV_per_atom": 24, "magnetic_order": "none"}, "run_times": {"this_property": ["HSE06 single point (10 atoms, 3×3×3 k-mesh): 15 s on 16 vCPUs (Intel Xeon).", "HSE06 DFPT permittivity and Born charges with their ground state (10 atoms, 3×3×3 k-mesh, further k-points of its own for the field's response): 67 s on 16 vCPUs (Intel Xeon).", "Together these used 22 vCPU-minutes."]}}